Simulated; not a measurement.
{"formula": "NaLiCO3", "space_group": "P-62m", "property": "spin–orbit splittings at the band edges", "method": {"name": "r²SCAN with spin–orbit coupling", "program": "dft", "known_error": "In our tests on 11 semiconductors with no atom heavier than tellurium, r²SCAN's split-off energies were typically 5% under the measured ones (in Carrier and Wei, arXiv:cond-mat/0403409), while its gaps are usually too narrow, and its spin splittings have had only one test against measurement (Sakano et al., arXiv:1205.3005)."}, "notes": ["The bands, and so the gap, were made self-consistent with spin–orbit coupling, with no atom moved.", "Coordinates of k are in the reciprocal axes of the conventional cell.", "The remaining notes are on the crystal's structure and ground state.", "The gap in r²SCAN is typically 20 to 30% too narrow, by our tests."], "structure": {"cell": {"a": 8.305, "c": 3.316}, "sites": [["Na", "3f", 0.3476, 0, 0], ["Li", "3g", 0.7129, 0, 0.5], ["C", "1a", 0, 0, 0], ["C", "2d", "1/3", "2/3", 0.5], ["O", "3f", 0.8452, 0, 0], ["O", "6k", 0.2374, 0.4879, 0.5]], "relaxed_in": "r²SCAN", "starting_structure": "a calculated one from the Open Quantum Materials Database"}, "values": {"r²SCAN_gap_without_the_coupling_eV": 5.04, "r²SCAN_gap_with_the_coupling_eV": 5.04, "valence_top_at": "near k = (0, 0, 0.39)", "conduction_bottom_at": "Γ", "valence_spin_splitting_meV": 0, "conduction_spin_splitting_meV": 0, "conduction_spin_splitting_coefficient_α_eV_Å": "under 0.05"}, "ground_state": {"method": "r²SCAN", "program": "dft", "energy_above_hull_meV_per_atom": 13, "magnetic_order": "none"}, "notes_on_the_results": {"notes": ["Without the coupling, neither edge is a threefold level that lies clear of the other bands, so no split-off energy is given.", "Spins at the valence edge: the band's two branches lie within 1 meV of each other. The edge is a valley away from the k-points at which time reversal makes them meet, so it has no linear coefficient.", "Spins at the conduction edge: the band's two branches lie within 1 meV of each other. Near Γ they have no splitting that is linear in k, or one with a coefficient under 0.05 eV Å.", "The remaining notes are on the crystal's structure and ground state.", "The crystal lies 13 meV per atom above another structure of this formula, a measured one (COD 2004377) in space group P1."]}, "run_times": {"this_property": ["r²SCAN+SOC single point with band energies (18 atoms, 63 k-points, with a search for the band edges over many further k-points): 19 s on 16 vCPUs (AMD EPYC)."]}}